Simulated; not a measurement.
{"formula": "GaO", "space_group": "P4_12_12", "property": "band gap", "method": {"name": "HSE06, without phonons or spin–orbit coupling, but for the values that name the coupling", "program": "dft"}, "caution": "The crystal's structure or ground state is in some doubt; see the notes after the results.", "structure": {"cell": {"a": 5.349, "c": 8.964}, "sites": [["Ga", "8b", 0.053, 0.1641, 0.1522], ["O", "8b", 0.0589, 0.7376, 0.4604]], "relaxed_in": "r²SCAN", "starting_structure": "a calculated one from the Alexandria database"}, "values": {"band_gap_eV": 4.86, "gap_type": "indirect", "valence_top_at": "Γ", "conduction_bottom_at": "X", "least_direct_gap_eV": 4.92, "least_direct_gap_at": "X", "band_gap_with_spin_orbit_eV": 4.85}, "ground_state": {"method": "r²SCAN", "program": "dft", "energy_above_hull_meV_per_atom": 31, "band_gap_eV": 4.09, "magnetic_order": "none"}, "notes_on_the_results": {"notes": ["The gap with spin–orbit coupling is HSE06's, less the 0.01 eV that the coupling takes from the gap in r²SCAN on this structure.", "The remaining notes are on the crystal's structure and ground state.", "Another structure of this formula, one from Alexandria in space group Imm2, lies 24 meV per atom below the crystal."], "on_the_method": {"known_error": "In our tests on crystals other than halides to which it gave 4 to 6 eV, HSE06 missed 14 measured band gaps by 0.4 eV on average, nearly always too narrow, and 28 edges of absorption by as much, either way."}}, "run_times": {"this_property": ["HSE06 single point with band energies (16 atoms, 32 k-points, bands at 2 k-points): 49 s on 16 vCPUs (AMD EPYC).", "r²SCAN+SOC single point with band energies (16 atoms, 36 k-points, with a search for the band edges): 4.0 min on 16 vCPUs (AMD EPYC).", "Together these used 77 vCPU-minutes.", "Of these, the runs added for a study of the band edges with spin–orbit coupling used 64 vCPU-minutes."]}}